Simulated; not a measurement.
{"formula": "HfZrSi2", "space_group": "Pmc2_1", "property": "relaxed structure and formation energy", "method": {"name": "r²SCAN", "program": "dft", "known_error": "On alloys and other crystals with few anions or none in our tests, it missed measured formation enthalpies by 0.05 eV per atom and volumes by 1.5% on average. Its competing phases and elements may have used any of our builds. Put on one zero, their energies agreed within 0.13 meV per atom in nine of ten, but about one magnetic run in fifty ended in another state."}, "notes": ["A learned potential took the relaxation's first steps, and DFT finished it. No distortion of lower symmetry was looked for, except any that an order of spins or orbitals brings, so the crystal may be unstable against one.", "The values with spin–orbit coupling rest on a further run, with no atom moved. All the others leave it out.", "The hull is built from a list of measured and predicted phases of these elements, in the same method. Most of those were relaxed by a learned potential and then loosely by DFT, which in a few left the potential's cell as it was.", "In our tests the cohesive energies of 22 transition metals missed by 0.4 eV per atom on average, and a compound carries its elements' errors in proportion.", "The states at the Fermi level are averaged over about 0.1 eV.", "A label such as Si1 counts that element's sites, in the structure's order.", "The formation energy is relative to hcp Hf, ω-Zr (lower in r²SCAN than its usual form) and diamond Si.", "Our list of phases has no other structure of this formula, so none was compared."], "values": {"formation_energy_eV_per_atom": -0.917, "energy_above_hull_meV_per_atom": 2, "cohesive_energy_eV_per_atom": 6.26, "band_gap_eV": 0.0, "states_at_fermi_level_per_eV_per_atom": 0.21, "unenhanced_sommerfeld_coefficient_mJ_per_K2_per_mol_of_atoms": 0.48, "density_g_per_cm3": 7.82, "volume_Å3_per_atom": 17.29, "magnetic_order": "none", "formation_energy_with_spin_orbit_eV_per_atom": -0.918, "band_gap_with_spin_orbit_eV": 0.0, "states_at_fermi_level_with_spin_orbit_per_eV_per_atom": 0.2, "dimensions_of_bonding": 3, "is_polar": true, "nearest_neighbours_Å": {"Si–Si": 2.46, "Hf–Si": 2.72, "Zr–Si": 2.72}, "neighbours": {"Hf": "7 Si at 2.72 to 2.90 Å and 6 Zr (2 at 3.35 and 4 at 3.41 Å)", "Zr": "7 Si at 2.72 to 2.91 Å and 6 Hf (2 at 3.35 and 4 at 3.41 Å)", "Si1": "2 Si at 2.46 Å (100° apart), 4 Zr (2 at 2.72 and 2 at 2.73 Å) and 3 Hf (1 at 2.73, 1 at 2.85 and 1 at 2.90 Å)", "Si2": "2 Si at 2.46 Å (100° apart), 4 Hf at 2.72 Å and 3 Zr (1 at 2.72, 1 at 2.86 and 1 at 2.91 Å)"}, "shortest_distances_of_other_pairs_Å": {"Hf–Hf": 3.71, "Zr–Zr": 3.71}, "lowest_mixture_of_other_formulas": [{"formula": "HfSi", "space_group": "Pnma", "share_of_atoms": 0.5, "formation_energy_eV_per_atom": -0.857, "structure_is_from": "the Materials Project"}, {"formula": "ZrSi", "space_group": "Cmcm", "share_of_atoms": 0.5, "formation_energy_eV_per_atom": -0.98, "structure_is_from": "the Materials Project"}], "energy_above_that_mixture_meV_per_atom": 2}, "structure": {"cell": {"a": 3.779, "b": 5.273, "c": 6.94}, "sites": [["Hf", "2a", 0, 0.1247, 0], ["Zr", "2b", 0.5, 0.3753, 0.3507], ["Si", "2a", 0, 0.3873, 0.6325], ["Si", "2b", 0.5, 0.111, 0.7185]], "relaxed_in": "r²SCAN", "before_relaxation": {"source": "a calculated one from the Alexandria database", "space_group": "Pmc2_1", "cell": {"a": 3.788, "b": 5.293, "c": 6.966}, "sites": [["Hf", "2a", 0, 0.1247, 0], ["Zr", "2b", 0.5, 0.375, 0.3502], ["Si", "2a", 0, 0.3882, 0.6319], ["Si", "2b", 0.5, 0.1102, 0.7187]]}}, "notes_on_the_results": {"notes": ["The relaxed crystal is itself among the listed phases, one from Alexandria.", "No lower state came from starting with parallel spins.", "It has no gap, as the valence and conduction bands overlap, by at least 0.64 eV.", "With spin–orbit coupling it has no gap, as the valence and conduction bands overlap by at least 0.60 eV. Without it there is none, as they overlap by at least 0.64 eV. The two overlaps come from different k-points, so a change in them needn't all be the coupling's."]}, "run_times": {"relaxation_and_ground_state": ["The learned potential PET-MAD, first guess at the structure, which DFT may not use (8 atoms): 11 s on 4 vCPUs (AMD EPYC).", "r²SCAN single point, 5 runs (8 atoms): from 12 s (240 k-points, light settings) to 21 s (240 k-points, spin-polarised, light settings) on 4 vCPUs (AMD EPYC), summing to 83 s.", "r²SCAN relaxation (8 atoms, 280 k-points, 6 steps): 19 s on 16 vCPUs (AMD EPYC).", "r²SCAN single point with band energies, 2 runs (8 atoms, 320 k-points): 11 s (bands at 282 k-points) and 20 s (bands at 881 k-points) on 16 vCPUs (AMD EPYC).", "r²SCAN single point with band energies, 2 runs (8 atoms, 320 k-points): 16 s (bands at 20 k-points) and 20 s (bands at 48 k-points) on 4 vCPUs (AMD EPYC).", "r²SCAN single point with density of states (8 atoms, 192 k-points, 1,536-point k-mesh for the density of states): 12 s on 16 vCPUs (AMD EPYC).", "r²SCAN+SOC single point with density of states (8 atoms, 192 k-points, 1,536-point k-mesh for the density of states): 31 s on 16 vCPUs (AMD EPYC).", "r²SCAN+SOC single point with band energies (8 atoms, 192 k-points, bands at 16 k-points): 15 s on 16 vCPUs (AMD EPYC).", "Together these used 37 vCPU-minutes."]}}